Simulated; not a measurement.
{"formula": "ZrCu4Ag", "space_group": "F-43m", "property": "dilute substitutional solute", "of": {"solute": "Si"}, "method": {"name": "r²SCAN supercell, relaxed in a fixed cell and corrected for its strain", "program": "dft", "known_error": "In pure non-magnetic metals, plain r²SCAN missed 22 measured heats of solution by 0.13 eV on average and up to 0.5, 32 changes of volume by 0.6 Å³ and up to 3.8, with transition metals' the worst, and 18 bindings with a vacancy by 0.07 eV and up to 0.2, and all three heats at saturation were 0.3 to 0.7 eV too high; no compound was checked."}, "notes": ["One atom of Si took the place of one of Cu or Ag or Zr in a supercell of 48 atoms that repeats every 9.8 Å, and the atoms were relaxed in the fixed cell. Each of three unlike sites was calculated."], "structure": {"cell": {"a": 6.935}, "sites": [["Zr", "4a", 0, 0, 0], ["Cu", "16e", 0.6244, 0.6244, 0.6244], ["Ag", "4c", 0.25, 0.25, 0.25]], "relaxed_in": "r²SCAN", "starting_structure": "a calculated one from the Materials Project"}, "values": {"replaces": "Cu", "heat_of_solution_from_its_element_eV": -1.04, "chemical_potential_of_the_replaced_atom_for_that_heat_from_its_element_eV": -0.18, "heat_of_solution_at_saturation_eV": 0.32, "change_of_volume_Å3_per_solute_atom": 0.3}, "ground_state": {"method": "r²SCAN", "program": "dft", "energy_above_hull_meV_per_atom": 0, "magnetic_order": "none"}, "notes_on_the_results": {"notes": ["Its heat of solution on Cu is −1.04 eV, counted from Si (space group Fd-3m), so dissolving it gives off heat. That is for the growth of the host that favours the solute most, with a chemical potential, counted from the element at 0 K, of −0.18 eV for Cu, in equilibrium with solid ZrAg from the Materials Project. The heat would be 0.10 eV on Ag and 1.17 eV on Zr, in the growth that favours each. So those differences needn't be site preferences. The Si prefers the site of Cu to that of Ag by 1.27 eV where the host is grown poorest in Cu, the site of Cu to that of Ag by 0.96 eV where it is poorest in Ag, and the site of Cu to that of Ag by 1.09 eV where it is poorest in Zr. At saturation the heat on Cu is 0.32 eV, with chemical potentials, counted from the elements at 0 K, of −1.17 eV for Si and 0.00 eV for Cu, in equilibrium with elemental Ag, elemental Cu and solid ZrCuSi from the Materials Project. The higher the heat at saturation, the less dissolves.", "With the Si on Cu, relaxing moves the nearest atoms: 6 Cu by 0.03 Å inwards; 3 Ag by 0.02 Å outwards; 3 Zr by 0.07 Å outwards. The Si stays on the site, and as nearest neighbours has 6 Cu at 2.43 Å, 3 Ag at 2.90 Å and 3 Zr at 2.95 Å. By the cell's stress and the host's bulk modulus, each atom of Si would swell the crystal by 0.3 Å³, or 2% of a mean atom's volume. This state has no moments, and no run started with one on the solute.", "On Ag the Si would change the volume by −2.9 Å³, and has 12 Cu at 2.86 Å and 4 Zr at 3.04 Å. On Zr it would change the volume by −4.5 Å³, and has 12 Cu at 2.84 Å and 4 Ag at 3.00 Å.", "No site between the atoms was calculated. Each cell was relaxed again after the Si had been pushed 0.3 Å off its place, so that no symmetry could hold it. That gained no more than 0.02 eV. A lower form may still have been missed. Zero-point motion and the entropy of vibrations are left out."]}, "run_times": {"this_property": ["Choice of a supercell: 3 s on 16 vCPUs (AMD EPYC).", "r²SCAN single point (6 atoms, 12×12×12 k-mesh): 15 s on 4 vCPUs (Intel Xeon 6975P-C).", "r²SCAN single point, 2 runs (6 atoms, 12×12×12 k-mesh): 16 s each on 4 vCPUs (AMD EPYC).", "r²SCAN single point, 6 runs (48 atoms): from 34 s (3×3×3 k-mesh, spin-polarised) to 78 s (6×6×6 k-mesh) on 16 vCPUs (AMD EPYC), summing to 5.0 min.", "r²SCAN relaxation in a fixed cell, 9 runs (48 atoms, 3×3×3 k-mesh): from 15 s (3 steps) to 89 s (5 steps) on 16 vCPUs (AMD EPYC), summing to 6.7 min.", "Together these used 3.2 vCPU-hours.", "Its runs, timed or not, include those on the perfect crystal, but not any shared ones behind its elements' energies and its competing phases."]}}